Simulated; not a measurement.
{"formula": "SrNiSn3", "space_group": "I4mm", "property": "shifts of the vibrations at Γ with pressure", "method": {"name": "harmonic modes at Γ, from force constants by perturbation theory in r²SCAN, in cells with 2% less and more volume, with the shape and atoms relaxed", "program": "The DFT code, with our own scripts for the modes and their slopes", "known_error": "In our only test on a metal, Sb, the slope was nearly twice the measured one, while in 14 insulators without moments, half of 62 measured slopes, all under 10 cm⁻¹ per GPa, were met within 0.4."}, "notes": ["A Grüneisen parameter is −d ln ν/d ln V, and a slope is that times the frequency over the bulk modulus, both at zero pressure and 0 K.", "In our tests, two codes' Grüneisen parameters differed by up to 0.15 for lines above 170 cm⁻¹, and mostly by up to 0.4 for those from 90 to 150, and none under 90 was compared. For a line near 90 cm⁻¹ that pressure softens fast, they were −5.9 and −4.4.", "In our tests on 20 non-magnetic metals in r²SCAN, 1.5 times the k-points along each axis changed the highest line's Grüneisen parameter by 3% or less in 18, and by 10 and 14% in the other two.", "The k-points can move a metal's low modes far: in our tests a denser mesh raised one by half in one metal, and made a large imaginary one real in another.", "The values leave out spin–orbit coupling."], "caution": "Some of these results are doubtful; see the notes after them.", "structure": {"cell": {"a": 4.74, "c": 10.919}, "sites": [["Sr", "2a", 0, 0, 0], ["Ni", "2a", 0, 0, 0.3408], ["Sn", "2a", 0, 0, 0.5688], ["Sn", "4b", 0, 0.5, 0.2499]], "relaxed_in": "r²SCAN", "starting_structure": "a measured one from the Crystallography Open Database"}, "values": {"highest_mode_slope_cm-1_per_GPa": 7.1, "highest_mode_gruneisen_parameter": 2.13, "least_gruneisen_parameter_of_modes_from_50_cm-1": 1.2, "modes": [{"frequency_cm-1": 71, "symmetry": "E", "allowed_in": "Raman and infrared", "gruneisen_parameter": 1.2, "slope_cm-1_per_GPa": 1.3, "kinetic_energy_and_motion": "Sn 58%, Sr 24%, Ni 18%"}, {"frequency_cm-1": 93, "symmetry": "A1", "allowed_in": "Raman and infrared", "gruneisen_parameter": 2.1, "slope_cm-1_per_GPa": 3.0, "kinetic_energy_and_motion": "Sr 70%, Sn 22%"}, {"frequency_cm-1": 100, "symmetry": "B1", "allowed_in": "Raman", "gruneisen_parameter": 1.5, "slope_cm-1_per_GPa": 2.3, "kinetic_energy_and_motion": "Sn 100%"}, {"frequency_cm-1": 101, "symmetry": "E", "allowed_in": "Raman and infrared", "gruneisen_parameter": 2.0, "slope_cm-1_per_GPa": 3.0, "kinetic_energy_and_motion": "Sn 77%, Sr 17%"}, {"frequency_cm-1": 126, "symmetry": "E", "allowed_in": "Raman and infrared", "gruneisen_parameter": 1.8, "slope_cm-1_per_GPa": 3.5, "kinetic_energy_and_motion": "Sn 57%, Sr 42%"}, {"frequency_cm-1": 155, "symmetry": "A1", "allowed_in": "Raman and infrared", "gruneisen_parameter": 1.6, "slope_cm-1_per_GPa": 3.8, "kinetic_energy_and_motion": "Sn 83%"}, {"frequency_cm-1": 202, "symmetry": "E", "allowed_in": "Raman and infrared", "gruneisen_parameter": 2.13, "slope_cm-1_per_GPa": 6.6, "kinetic_energy_and_motion": "Ni 63%, Sn 37%"}, {"frequency_cm-1": 217, "symmetry": "A1", "allowed_in": "Raman and infrared", "gruneisen_parameter": 2.13, "slope_cm-1_per_GPa": 7.1, "kinetic_energy_and_motion": "Ni 76%, Sn 24%"}], "bulk_modulus_GPa": 65, "percent_change_of_axes_for_1_percent_of_volume": {"a": 0.34, "c": 0.33}}, "ground_state": {"method": "r²SCAN", "program": "dft", "energy_above_hull_meV_per_atom": 7, "magnetic_order": "none"}, "notes_on_the_results": {"notes": ["If it's really a metal, free electrons largely hide the infrared lines.", "A separate calculation of its harmonic spectrum, by frozen waves, found no imaginary mode at its own wavevectors."]}, "run_times": {"this_property": ["r²SCAN relaxation in a fixed cell, 5 runs (5 atoms, 864 k-points): from 9 s (2 steps) to 13 s (4 steps) on 16 vCPUs (AMD EPYC), summing to 57 s.", "r²SCAN DFPT Γ-point phonons with their ground state, 3 runs (5 atoms, 864 k-points): 6.3 to 6.8 min each on 16 vCPUs (AMD EPYC), summing to 20 min.", "Together these used 5.5 vCPU-hours."]}}